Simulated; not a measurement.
{"formula": "CoAu2(CN)8·8H2O", "space_group": "P-1", "property": "magnetic ordering temperature, exchange couplings and magnons", "method": {"name": "r²SCAN+rVV10 fit to collinear orders' energies, with a classical Monte Carlo", "program": "The DFT code and UppASD 6.0.2", "known_error": "On insulators in our tests, it came within a quarter of the measured ordering temperature for 8 of 17, and was mostly too high."}, "notes": ["These values belong to the calculated collinear order, which may well not be the real one, and another order would have others.", "The couplings are from the energies of collinear orders, with the relaxed crystal held. 12 runs were made, in cells of up to 86 atoms. The k-meshes have 12 points.", "The Curie–Weiss temperature is much rougher than an ordering temperature, and can have the wrong sign where couplings compete.", "With the same couplings, quantum spins S would have mean-field and Curie–Weiss temperatures (S + 1)/S times as large as these classical ones.", "The values leave out spin–orbit coupling.", "The remaining notes are on the crystal's structure and ground state.", "Without a U, the gap in r²SCAN+rVV10 of a compound with moments on an open d shell can be several times too narrow.", "r²SCAN+rVV10 can choose the wrong magnetic order, or give one to a crystal that really has none."], "caution": "Some of these results are doubtful; see the notes after them.", "structure": {"cell": {"a": 6.378, "b": 8.295, "c": 10.093, "alpha": 93.16, "beta": 105.59, "gamma": 99.5}, "sites": [["Co", "1a", 0, 0, 0], ["Au", "1f", 0.5, 0, 0.5], ["Au", "1g", 0, 0.5, 0.5], ["C", "2i", 0.0069, 0.4232, 0.6842], ["C", "2i", 0.1003, 0.7294, 0.5917], ["C", "2i", 0.3198, 0.0076, 0.3063], ["C", "2i", 0.4512, 0.2233, 0.5518], ["O", "2i", 0.0159, 0.2532, 0.0335], ["O", "2i", 0.2564, 0.035, 0.9129], ["O", "2i", 0.3991, 0.4489, 0.1637], ["O", "2i", 0.4131, 0.7039, -0.0002], ["N", "2i", 0.0168, 0.3823, 0.7926], ["N", "2i", 0.1575, 0.8618, 0.6465], ["N", "2i", 0.2174, 0.0123, 0.1939], ["N", "2i", 0.4256, 0.3533, 0.5827], ["H", "2i", 0.0173, 0.3016, 0.9462], ["H", "2i", 0.1476, 0.3186, 0.1023], ["H", "2i", 0.2304, -0.003, 0.8158], ["H", "2i", 0.264, 0.7295, 0.9718], ["H", "2i", 0.3841, 0.1275, 0.9414], ["H", "2i", 0.4048, 0.6188, 0.0635], ["H", "2i", 0.4722, 0.4955, 0.2589], ["H", "2i", 0.4993, 0.3913, 0.1281]], "relaxed_in": "r²SCAN+rVV10", "starting_structure": "a measured one from the Crystallography Open Database"}, "values": {"curie_temperature_K": null}, "ground_state": {"method": "r²SCAN+rVV10", "program": "dft", "energy_above_hull_meV_per_atom": 293, "magnetic_order": "ferromagnetic", "kind_of_order_is_decided_in_this_method": false}, "notes_on_the_results": {"notes": ["The fit is too poor for any of the figures below to be given as a value. Such a misfit comes from couplings of more than two spins, from orbitals that are filled differently in different orders, or from longer couplings than could be fitted.", "They are fitted to E = −Σ J e·e over pairs of unit vectors, so a positive J favours parallel spins. There are 3 couplings, out to 10.1 Å, which take in those of longer bonds. Of the couplings, 2 are too small to tell from none, and taken as none. The fit misses the energies by 0.22 meV per spin, where those energies span 0.69 meV per spin. The spins are Co 3.0 μB, by the orders' net moments.", "The chief couplings in meV, each with the first atom's number of such neighbours: Co–Co −0.16 (2 at 6.38 Å).", "All of one atom's couplings add up to: Co −0.31 meV.", "Cooled in UppASD, the model ends in a spiral or canted state, 0.31 meV per spin below this order. In that state the Co–Co pairs at 6.38 Å that are parallel in this order have a mean cosine of −1.00. The gain is under twice what the fit misses its own energies by, so it doesn't show which state is really lower.", "In a classical Monte Carlo (UppASD) it is disordered even at a twenty-fifth of the 1.2 K of mean field, so no ordering temperature or magnons are given. Its couplings of over a twentieth of the strongest join the spins only into chains. The Curie–Weiss temperature is −1.2 K.", "The remaining notes are on the crystal's structure and ground state.", "Its volume ends 6% smaller than in the measured structure from which it began. The calculation leaves out thermal and zero-point expansion.", "The magnetic order is undecided, since the lowest states are too close to rank with confidence."]}, "run_times": {"this_property": ["r²SCAN+rVV10 single point, 12 runs (86 atoms, 12 k-points, spin-polarised): 22 to 45 s each on 16 vCPUs (AMD EPYC), summing to 6.5 min.", "UppASD, classical Heisenberg Monte Carlo temperature scan with the model's ground state (1 spin and 1 coupling per cell, supercells of some thousands of spins): 12 s on 16 vCPUs (AMD EPYC).", "Together these used 1.8 vCPU-hours."]}}